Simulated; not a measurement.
{"formula": "LaCo2AsN", "space_group": "Cmcm", "property": "phonon spectrum", "method": {"name": "harmonic phonons by finite displacements in r²SCAN", "program": "The DFT code for the forces and phonopy 4.13 for the interpolation, with our own scripts for the force constants and sums"}, "notes": ["The force constants are from frozen waves at 14 distinct wavevectors, on a superlattice that is at least 14 Å across.", "The k-mesh stands for a supercell 42 Å across, and not the 48 or more that we aim at in a metal, to keep within our limits on one calculation's memory and time.", "The electrons are smeared by 0.15 eV, which weakens any anomaly that comes from the Fermi surface.", "The zone's boundary is listed only where a wave doubles the cell.", "The k-points can move a metal's low modes far: in our tests a denser mesh raised one by half in one metal, and made a large imaginary one real in another.", "The spectrum is that of this magnetic state, and weak moments that the real metal lacks could hide an instability.", "The dispersion's lines are in the reciprocal axes of the conventional cell, and run from Γ up to the wave that doubles the primitive cell. A point with * is interpolated, which is least sure for the lowest branches, and can make a real mode imaginary.", "r²SCAN can invent an imaginary mode in a magnetic metal: in our test it gave a stable ferromagnet (hcp Co) a large one, in two programs.", "A negative frequency is an imaginary one.", "Wavevectors q are in the reciprocal axes of the conventional cell. After ≡ comes the shortest equivalent one.", "The remaining notes are on the crystal's structure and ground state.", "r²SCAN can give a metal moments that are too large, or that the real one lacks, and can choose the wrong order.", "r²SCAN puts the magnetic metals Cr, Fe and Co too low in energy beside many of their compounds, so this crystal's energy above the hull may be too high."], "caution": "Some of these results are doubtful; see the notes after them.", "values": {"has_imaginary_modes": null, "most_imaginary_frequency_cm-1": null, "most_imaginary_at": null, "highest_frequency_cm-1": null, "optical_frequencies_at_gamma_cm-1": null, "frequencies_at_zone_boundary_cm-1": null, "dispersion_cm-1": null, "density_of_states": null, "mean_frequency_cm-1": null, "zero_point_energy_meV_per_atom": null, "vibrational_entropy_J_per_K_mol_atoms": null, "isochoric_heat_capacity_J_per_K_mol_atoms": null}, "structure": {"cell": {"a": 3.768, "b": 11.085, "c": 7}, "sites": [["La", "4c", 0, 0.4581, 0.25], ["Co", "8f", 0, 0.1671, 0.0521], ["As", "4c", 0, 0.7306, 0.25], ["N", "4a", 0, 0, 0]], "relaxed_in": "r²SCAN", "starting_structure": "a calculated one from the Materials Project"}, "ground_state": {"method": "r²SCAN", "program": "dft", "energy_above_hull_meV_per_atom": 19, "magnetic_order": "antiferromagnetic"}, "notes_on_the_results": {"notes": ["Harmonic force constants are symmetric, but those from this crystal's frozen waves depart from that by up to 8.8 eV/Å², where under 0.01 is usual. So the waves' forces are unsound, perhaps because the electrons didn't keep one state as the atoms moved, and they don't show whether the crystal would distort. None of the spectrum's numbers counts as a value.", "The imaginary modes weren't calculated again with more k-points, although too few can make one where the bands are steep.", "There are imaginary modes at 7 of the 14 wavevectors that were calculated. The lowest calculated mode is 1035i cm⁻¹ at q = (1/2, 0, 0). It has 74% of its kinetic energy on N and 24% on Co. N moves furthest.", "The sums over the modes don't count as values, since they need every mode to be real. With every imaginary mode, which is 4.5% of all, taken as a real one of the same size, the sums over the zone give a mean frequency of 212 cm⁻¹, a zero-point energy of 39.5 meV per atom, and at 298 K an entropy of 29.8 and a heat capacity of 22.5 J/(K·mol of atoms).", "The forces are those of its calculated antiferromagnetic order at 0 K."], "on_the_method": {"known_error": "This calculation's forces are unsound, so the errors that the method had in our tests don't apply to it."}}, "run_times": {"this_property": ["r²SCAN single point, 101 runs (spin-polarised): from 26 s (10 atoms, 384 k-points) to 25 min (40 atoms, 96 k-points) on 16 vCPUs, summing to 15 h.", "phonopy, phonon spectrum and thermal properties from given force constants (10 atoms): 2 s on 4 vCPUs (AMD EPYC).", "phonopy, phonon density of states from given force constants (10 atoms): 2 s on 4 vCPUs (AMD EPYC).", "phonopy, phonon dispersion from given force constants (10 atoms): 2 s on 4 vCPUs (AMD EPYC).", "Together these used 245 vCPU-hours."]}}